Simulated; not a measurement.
{"formula": "HfTaMnFe", "space_group": "P4mm", "property": "magnetocrystalline anisotropy and orbital moments", "method": {"name": "r²SCAN with spin–orbit coupling, in the projected form, by second variation, summed by tetrahedra", "program": "dft", "known_error": "On 20 ferromagnetic metals in our tests, given their measured structures and orders, it had the measured easy direction for 16 and the anisotropy constant within a factor of two for 10, but another order can reverse its sign. r²SCAN has no unique form for spins that can tilt. On 60 random magnets with small cells, in the DFT code but with smearing, older PAW data and coarser k-meshes, the spin–orbit part in its multicollinear form, which we trust less, differed from the projected form's by a median of 21%, and had the other sign for 6. In the projected form, second variation came within 10% of self-consistent runs for 56 of the 58 of those that had both."}, "notes": ["In the calculated order, spins are parallel out to 4.37 Å, and opposed in 1/3 of the Fe–Fe pairs at 6.18 Å and in half at 6.91 Å. The real crystal's pattern can be another.", "With so heavy an element, second variation can be a third off a self-consistent result.", "The anisotropy is for 0 K, and includes the dipolar energy. We haven't tested the orbital moments against measurements.", "The remaining notes are on the crystal's structure and ground state.", "r²SCAN puts the magnetic metals Cr, Fe and Co too low in energy beside many of their compounds, so one that has been made can seem unstable, most of all where that element is among its competing phases.", "r²SCAN can give a metal moments that are too large, or that the real one lacks, and can choose the wrong order."], "structure": {"cell": {"a": 3.092, "c": 6.172}, "sites": [["Hf", "1a", 0, 0, 0], ["Ta", "1a", 0, 0, 0.497], ["Mn", "1b", 0.5, 0.5, 0.2624], ["Fe", "1b", 0.5, 0.5, 0.7387]], "relaxed_in": "r²SCAN", "starting_structure": "a calculated one from the Alexandria database"}, "values": {"anisotropy_constant_MJ_per_m3": -2.13, "anisotropy_energy_meV_per_magnetic_atom": -0.79, "easy_plane_at_right_angles_to": "c", "direction_is_clear_of_the_k_point_error": true, "orbital_moments_μB": {"spins along c": {"Hf": -0.014, "Ta": -0.006, "Fe": 0.02}, "spins along [110]": {"Hf": -0.011, "Ta": -0.007, "Fe": 0.015}}}, "ground_state": {"method": "r²SCAN", "program": "dft", "energy_above_hull_meV_per_atom": 82, "magnetic_order": "antiferromagnetic"}, "notes_on_the_results": {"notes": ["Spin–orbit coupling is added to the collinear state by second variation. In r²SCAN the spin moments within atomic spheres are Hf ±0.13, Ta ±0.14, Mn ±0.06, Fe ±1.05 μB.", "The spins lie in the plane at right angles to c. Along c they cost 0.79 meV per magnetic atom more, so K = −2.13 MJ/m³, to within about 0.17 from the k-points and how they are summed.", "In meV per magnetic atom, the energy along [110] less that along c is made of −0.77 from spin–orbit coupling in second variation with smearing, −0.01 from removing the smearing and +0.00 from the dipolar fields between the atoms (without a sample's shape). Half the change in each element's spin–orbit energy is Hf −0.36, Ta −0.66, Mn +0.05, Fe +0.10. That splits what two elements cause together equally between them, and would add up to the first part if second order were exact.", "Orbital moments are means over a site's atoms, projected on orthogonalised (Löwdin) atomic orbitals, in second variation, and positive where parallel to the atom's spin.", "The dipolar part is summed over the spin density of the run without spin–orbit coupling. It leaves out each atom's field on itself, taking an atom to be all the points that lie nearest to it.", "In its projected form, r²SCAN sees the spin density only along the direction that is being tested, so a tilt of the spins away from that direction has no exchange field.", "The finest k-mesh has 7,776 points. The directions' energies are summed on it by tetrahedra, which have no smearing but converge more slowly with the k-mesh. The density, the spin and orbital moments and the elements' shares have a Gaussian smearing of 0.1 eV. The PAW data and the cutoff, of 561 eV, are the defaults of the DFT code."]}, "run_times": {"this_property": ["r²SCAN single point (8 atoms, 288 k-points, spin-polarised): 30 s on 4 vCPUs (Intel Xeon).", "NumPy and SciPy, dipolar sum over the spin density: 3 s on 4 vCPUs (Intel Xeon).", "r²SCAN single point with force-theorem magnetic anisotropy, continued from the converged state, 2 runs (8 atoms, 288 k-points, spin-polarised): 4.6 min (2,304-point k-mesh for the non-self-consistent bands) and 10 min (7,776-point k-mesh for the non-self-consistent bands) on 4 vCPUs (Intel Xeon).", "Together these used 62 vCPU-minutes."]}}